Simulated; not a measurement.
{"property": "hyperfine couplings of a paramagnetic defect, as ESR and ENDOR would see them", "host": "zinc-blende InP", "formula": "InP", "defect": "P on a site of In next to Si on a site of In", "symbol": "P_In–Si_In", "charge": 2, "spin_S": "1/2", "method": "Every coupling is calculated by DFT, and not measured, in the plane-wave PAW program VASP 6.6.1 (a patched build), with the tensors as in Szász, Hornos, Marsman and Gali (Phys. Rev. B 88, 075202). Each is under its method's name: the screened hybrid HSE06; DD-PBE0, an unscreened hybrid with a share of 1/ε∞ = 0.103 of exact exchange (with ε∞ from r²SCAN in our DFT code); the meta-GGA r²SCAN; or the GGA PBEsol. With less exact exchange a trapped carrier tends to spread further. The cell has 216 sites, on r²SCAN's lattice from our DFT code, with one mean-value k-point, a cutoff of 280 eV and the PAW files In, P_GW and Si_GW. The starting structure and the spin came from an earlier search over sites, shapes and spins, in r²SCAN and HSE06 in our DFT code. HSE06 relaxed it at that spin, aiming at forces under 0.05 eV/Å. Each method was then made self-consistent at that one structure and spin, from HSE06's orbitals. To show the one k-point's error, which is probably smaller in the hybrids, PBEsol was also run on a 2×2×2 Monkhorst–Pack mesh. It leaves out the frozen core's polarisation at In, P and Si. No quadrupole coupling is given for In, as the field gradient there depends too much on the PAW file or on spin–orbit coupling. The calculation is scalar-relativistic, with no spin–orbit coupling, and so has no g shift and no orbital term. It has no vibrations either. Nuclear spins, moments and abundances are from EasySpin's table, after Stone (IAEA INDC(NDS)-0658 and 0650).", "lab_check": "For nuclei other than transition-metal guests' own, the method passed its check against 73 measured couplings of 45 centres: HSE06's median error in a coupling's size was 7%, with 65 within 30%. DD-PBE0's was 7%, r²SCAN's 10% and PBEsol's 19%. HSE06's median error in 16 measured quadrupole couplings' sizes was 8%, and 58 of 71 centres had the point group of their source's model. Signs weren't checked, and many of the measured values were read from abstracts or from others' tables. Another 8 measured centres have no finished calculation.", "known_error": "In tests in HSE06 on a few centres, the largest coupling of the atom with the most spin changed by up to 7% in a cell twice as large (5 centres, in SiC, AlN, Si₃N₄ and HfO₂), by up to 3% with a higher cutoff and finer grids (9 centres), and by under 1% when relaxed further (10). In the first two of those tests, weaker couplings changed by up to 11% and 6%. All of those were at the Γ point. For five more centres in smaller cells of InGaZnO₄, In₂O₃ and ZnO, three of them at a mean-value point, the higher cutoff and finer grids changed none by over 4%. In narrower gaps the spin reaches further, and the errors are larger: for Se⁺ in Si, in PBEsol, 512 sites on a mesh changed the nearest Si's coupling by about 20%, and a weaker one by over a factor of two. Each PAW file was tested on a few small radicals or free ions, against all-electron X2C in PySCF in the same functional, with the coupling's operator by our own code. Each isotope below has VASP's error in a for the worst test with s-like spin, and for the worst with pure p or d spin, whose a comes from polarisation alone, where there was such a test. Those errors are percentages of the all-electron HSE06 value, and a positive one lies on the side away from zero. With p or d spin, much of r²SCAN's and PBEsol's difference from HSE06 in a is this error in the core's treatment, so b and the atoms' spins compare the functionals more fairly. The field gradients weren't tested in that way. Quadrupole couplings of B, Zn, Ga, Ge and In may be somewhat off. Searching 61 defects again, with three times the random moves, found a lower state at 7 of their 183 stable charges (4%).", "definitions": "Couplings are for H = S·A·I, with the state's whole spin S, and include the sign of the isotope's magnetic moment. The isotropic part a is the contact term. The axial part b is half of the dipolar principal value of largest size, so an axial tensor has a + 2b along its axis and a − b across it. At g = 2, 28.0 MHz splits a line by 1 mT. Vzz is the electric field gradient's principal value of largest size, and η is |Vxx − Vyy|/|Vzz|. In the methods other than HSE06, b and Vzz are from the principal values whose axes lie nearest to HSE06's. An atom's spin is the net spin, in electrons, of all the space that is nearer to it than to any other atom, so a vacancy's is shared among its neighbours. The parts by angular momentum are those within its PAW sphere, which misses much of a diffuse orbital and can take in some of a neighbour's. Places are in Å from the defect's middle. They and the axes are in the Cartesian frame of the primitive cell below. A small v is a vacancy.", "structure_in_HSE06": {"in_words": "One Si lies on a 4-fold site of In, with 4 P at 2.28 to 2.30 Å. One P lies on a 4-fold site of In, with 4 P at 2.24 to 2.80 Å. Those two atoms are 4.34 Å apart.", "atoms_as_element_x_y_z_spin": ["Si -1.54 -1.53 0.04 0.05", "P 1.54 1.53 -0.04 0.21", "P 2.82 0.23 -1.34 0.03", "P 0.23 2.82 -1.33 0.03", "P 2.84 2.84 1.25 0.07", "P -0.20 -0.19 1.31 0.38", "P -2.87 -2.86 1.35 0.03", "P -2.84 -0.19 -1.30 0.00", "P -0.18 -2.83 -1.30 0.00"]}, "spin_on_all_atoms_by_element": {"HSE06": {"In": 0.09, "P": 0.86, "Si": 0.05}, "DD-PBE0": {"In": 0.1, "P": 0.85, "Si": 0.05}, "r²SCAN": {"In": 0.09, "P": 0.87, "Si": 0.04}, "PBEsol": {"In": 0.12, "P": 0.83, "Si": 0.05}, "PBEsol on the mesh": {"In": 0.11, "P": 0.84, "Si": 0.04}}, "isotopes": {"³¹P": {"I": "1/2", "γ/2π_MHz/T": 17.251, "natural_abundance_percent": 100.0, "tests_on_radicals": {"with s-like spin": {"all_electron_a_in_HSE06_MHz": 1159, "VASP's_error_percent": {"HSE06": 2, "r²SCAN": -4, "PBEsol": 3}}, "with pure p spin": {"all_electron_a_in_HSE06_MHz": 131, "VASP's_error_percent": {"HSE06": 14, "r²SCAN": -21, "PBEsol": 31}}, "VASP's_error_in_b_in_HSE06_percent": -1}}, "²⁹Si": {"I": "1/2", "γ/2π_MHz/T": -8.465, "natural_abundance_percent": 4.6832, "tests_on_radicals": {"with s-like spin": {"all_electron_a_in_HSE06_MHz": -416, "VASP's_error_percent": {"HSE06": 1, "r²SCAN": -5, "PBEsol": 2}}, "with pure p spin": {"all_electron_a_in_HSE06_MHz": -145, "VASP's_error_percent": {"HSE06": 3, "r²SCAN": -15, "PBEsol": 8}}, "VASP's_error_in_b_in_HSE06_percent": -1}}, "¹¹⁵In": {"I": "9/2", "γ/2π_MHz/T": 9.386, "Q_barn": 0.77, "natural_abundance_percent": 95.71, "tests_on_radicals": {"with s-like spin": {"all_electron_a_in_HSE06_MHz": 3007, "VASP's_error_percent": {"HSE06": -1, "r²SCAN": 1, "PBEsol": 4}}, "with pure p spin": {"all_electron_a_in_HSE06_MHz": -489, "VASP's_error_percent": {"HSE06": 8, "r²SCAN": 53, "PBEsol": 2}}, "VASP's_error_in_b_in_HSE06_percent": 2}}}, "about_the_shells": "No symmetry was imposed on the runs. The approximate point group has those of the crystal's operations that keep the nearby atoms within 0.07 Å (0.2 Å in a flexible network, if its bonds match), and the main spins and their couplings within 15%, in HSE06 or on a mesh if one was run. Spins and tensors are averaged over it, since the supercell and its k-point often have less symmetry than the defect. Where they split like nuclei by more than that, the group found is too low. A shell is the nuclei of one element that lie about as far from the defect's middle and whose principal values match within about 5% of the largest, by symmetry or by chance. Its values are their mean, and its place, neighbours and axis are those of one of them. Only the defect's own atoms, those with the most spin and the most strongly coupled are given, and none that lies nearly as close to the defect's image in the next cell. The values are for one frozen structure, whose spin can be gathered on fewer atoms than ESR finds. A real centre that hops or tunnels between like distortions shows their average, and one on another of the host's sites may differ.", "approximate_point_group": "Cs", "shells": [{"nucleus": "³¹P", "count": 1, "role": "the defect's own", "place_Å": "1.54 1.53 -0.04", "from_the_nearest_atom_with_the_most_spin_Å": 2.8, "neighbours": "3 P at 2.24 to 2.25 Å", "spin_on_each_atom": {"HSE06": 0.214, "DD-PBE0": 0.205, "r²SCAN": 0.215, "PBEsol": 0.193, "PBEsol on the mesh": 0.193}, "spin_in_its_sphere_in_HSE06": {"s": 0.072, "p": 0.098}, "isotropic_a_MHz": {"HSE06": 1562, "DD-PBE0": 1511, "r²SCAN": 1608, "PBEsol": 1456, "PBEsol on the mesh": 1476}, "axial_b_MHz": {"HSE06": 67.6, "DD-PBE0": 61.6, "r²SCAN": 64.0, "PBEsol": 53.6, "PBEsol on the mesh": 53.7}, "principal_values_in_HSE06_MHz": [1697, 1499, 1489], "axis_of_b_in_HSE06": "-0.52 -0.52 0.68"}, {"nucleus": "²⁹Si", "count": 1, "role": "the defect's own", "place_Å": "-1.54 -1.53 0.04", "from_the_nearest_atom_with_the_most_spin_Å": 2.28, "neighbours": "4 P at 2.28 to 2.30 Å", "spin_on_each_atom": {"HSE06": 0.046, "DD-PBE0": 0.046, "r²SCAN": 0.043, "PBEsol": 0.045, "PBEsol on the mesh": 0.044}, "spin_in_its_sphere_in_HSE06": {"s": 0.002, "p": 0.006, "d": 0.005}, "isotropic_a_MHz": {"HSE06": -21.6, "DD-PBE0": -23.5, "r²SCAN": -23.9, "PBEsol": -26.1, "PBEsol on the mesh": -21.3}, "axial_b_MHz": {"HSE06": -3.71, "DD-PBE0": -3.56, "r²SCAN": -3.63, "PBEsol": -3.3, "PBEsol on the mesh": -3.24}, "principal_values_in_HSE06_MHz": [-29.1, -19.2, -16.7], "axis_of_b_in_HSE06": "0.36 0.36 0.86"}, {"nucleus": "³¹P", "count": 1, "role": "the one with the most spin in HSE06", "place_Å": "-0.20 -0.19 1.31", "neighbours": "1 Si at 2.28 Å and 2 In at 2.62 Å", "spin_on_each_atom": {"HSE06": 0.382, "DD-PBE0": 0.35, "r²SCAN": 0.362, "PBEsol": 0.302, "PBEsol on the mesh": 0.307}, "spin_in_its_sphere_in_HSE06": {"s": 0.038, "p": 0.19, "d": 0.002}, "isotropic_a_MHz": {"HSE06": 755, "DD-PBE0": 668, "r²SCAN": 753, "PBEsol": 605, "PBEsol on the mesh": 595}, "axial_b_MHz": {"HSE06": 120, "DD-PBE0": 109, "r²SCAN": 110, "PBEsol": 92.5, "PBEsol on the mesh": 94.7}, "principal_values_in_HSE06_MHz": [994, 641, 629], "axis_of_b_in_HSE06": "-0.53 -0.53 0.67"}, {"nucleus": "¹¹⁵In", "count": 1, "place_Å": "4.44 4.44 -0.07", "from_the_nearest_atom_with_the_most_spin_Å": 6.7, "neighbours": "4 P at 2.54 to 2.63 Å", "spin_on_each_atom": {"HSE06": 0.025, "DD-PBE0": 0.026, "r²SCAN": 0.025, "PBEsol": 0.027, "PBEsol on the mesh": 0.025}, "spin_in_its_sphere_in_HSE06": {"s": 0.006, "p": 0.019, "d": 0.004}, "isotropic_a_MHz": {"HSE06": 125, "DD-PBE0": 127, "r²SCAN": 132, "PBEsol": 135, "PBEsol on the mesh": 111}, "axial_b_MHz": {"HSE06": 12.2, "DD-PBE0": 12.2, "r²SCAN": 12.6, "PBEsol": 12.2, "PBEsol on the mesh": 11.7}, "principal_values_in_HSE06_MHz": [149, 113, 111], "axis_of_b_in_HSE06": "-0.51 -0.51 0.69"}, {"nucleus": "¹¹⁵In", "count": 1, "place_Å": "-4.44 -4.44 -0.02", "from_the_nearest_atom_with_the_most_spin_Å": 6.15, "neighbours": "4 P at 2.55 to 2.62 Å", "spin_on_each_atom": {"HSE06": 0.018, "DD-PBE0": 0.018, "r²SCAN": 0.018, "PBEsol": 0.02, "PBEsol on the mesh": 0.018}, "spin_in_its_sphere_in_HSE06": {"s": 0.004, "p": 0.014, "d": 0.001}, "isotropic_a_MHz": {"PBEsol": 130, "PBEsol on the mesh": 98.4}, "axial_b_MHz": {"HSE06": 8.4, "DD-PBE0": 8.58, "r²SCAN": 8.99, "PBEsol": 8.79, "PBEsol on the mesh": 8.56}, "principal_values_in_HSE06_MHz": [117, 92.1, 91.5], "axis_of_b_in_HSE06": "0.52 0.52 0.67"}, {"nucleus": "³¹P", "count": 1, "place_Å": "2.84 2.84 1.25", "from_the_nearest_atom_with_the_most_spin_Å": 4.29, "neighbours": "1 P at 2.25 Å and 3 In at 2.63 to 2.66 Å", "spin_on_each_atom": {"HSE06": 0.072, "DD-PBE0": 0.075, "r²SCAN": 0.076, "PBEsol": 0.078, "PBEsol on the mesh": 0.078}, "spin_in_its_sphere_in_HSE06": {"s": 0.004, "p": 0.03, "d": 0.003}, "isotropic_a_MHz": {"HSE06": 68.7, "DD-PBE0": 74.7, "r²SCAN": 89.4, "PBEsol": 88.9, "PBEsol on the mesh": 78.4}, "axial_b_MHz": {"HSE06": 23.2, "DD-PBE0": 23.6, "r²SCAN": 23.6, "PBEsol": 23.1, "PBEsol on the mesh": 23.5}, "principal_values_in_HSE06_MHz": [115, 48.8, 42.2], "axis_of_b_in_HSE06": "0.68 0.68 0.28"}, {"nucleus": "³¹P", "count": 1, "place_Å": "-2.87 -2.86 1.35", "from_the_nearest_atom_with_the_most_spin_Å": 3.78, "neighbours": "1 Si at 2.29 Å and 3 In at 2.62 Å", "spin_on_each_atom": {"HSE06": 0.034, "DD-PBE0": 0.034, "r²SCAN": 0.034, "PBEsol": 0.033, "PBEsol on the mesh": 0.035}, "spin_in_its_sphere_in_HSE06": {"s": 0.003, "p": 0.014, "d": 0.002}, "isotropic_a_MHz": {"HSE06": 63.9, "DD-PBE0": 63.8, "r²SCAN": 72.9, "PBEsol": 68.2, "PBEsol on the mesh": 57.1}, "axial_b_MHz": {"HSE06": 10.3, "DD-PBE0": 9.76, "r²SCAN": 9.57, "PBEsol": 8.67, "PBEsol on the mesh": 10.1}, "principal_values_in_HSE06_MHz": [84.5, 54.9, 52.4], "axis_of_b_in_HSE06": "0.69 0.69 -0.24"}, {"nucleus": "¹¹⁵In", "count": 2, "place_Å": "1.39 -1.53 2.92", "from_the_nearest_atom_with_the_most_spin_Å": 2.62, "neighbours": "4 P at 2.54 to 2.62 Å", "spin_on_each_atom": {"HSE06": 0.004, "DD-PBE0": 0.005, "r²SCAN": 0.002, "PBEsol": 0.007, "PBEsol on the mesh": 0.007}, "spin_in_its_sphere_in_HSE06": {"s": -0.003, "p": -0.001, "d": 0.003}, "isotropic_a_MHz": {"HSE06": -54.7, "DD-PBE0": -43.4, "r²SCAN": -51.4, "PBEsol": -30.4, "PBEsol on the mesh": -32.0}, "axial_b_MHz": {"HSE06": 1.01, "DD-PBE0": 1.18, "r²SCAN": 0.67, "PBEsol": 1.41, "PBEsol on the mesh": 1.38}, "principal_values_in_HSE06_MHz": [-56.6, -54.9, -52.7]}], "agreement_between_methods": {"about": "Each is against HSE06. The overlap is 1 − Σ|s − s′|/Σ(|s| + |s′|) over all atoms, and is 1 where their spins are the same. The counts and the mean are over the shells above that have a principal value of 5 MHz or more in HSE06, and the mean is of the changes' sizes, in the principal value whose axis lies nearest to that of HSE06's largest.", "DD-PBE0": {"overlap_of_the_atoms'_spins": 0.96, "shells_with_the_same_sign_of_a": "8 of 8", "same_strongest_shell": true, "mean_change_in_the_largest_principal_value_percent": 7}, "r²SCAN": {"overlap_of_the_atoms'_spins": 0.97, "shells_with_the_same_sign_of_a": "8 of 8", "same_strongest_shell": true, "mean_change_in_the_largest_principal_value_percent": 8}, "PBEsol": {"overlap_of_the_atoms'_spins": 0.9, "shells_with_the_same_sign_of_a": "8 of 8", "same_strongest_shell": true, "mean_change_in_the_largest_principal_value_percent": 17}}, "host_crystal": {"space_group": "F-43m", "primitive_cell_Å": ["2.9534 -2.9534 0.0000", "-2.9534 0.0000 -2.9533", "2.9534 2.9534 0.0000"], "supercell_matrix": [[-3, -6, -3], [-3, 0, 3], [-3, 0, -3]], "nearest_image_Å": 17.7}, "run_times": ["a rough start in PBEsol or PBEsol+U, an HSE06 relaxation, and the couplings in HSE06 and then in the three other methods, and in PBEsol on a mesh, in VASP (216 atoms): 7,788 s on 32 vCPUs (AMD EPYC)."]}